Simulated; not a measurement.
{"formula": "Pd4AgSn", "space_group": "C2/m", "property": "plasma frequency and Fermi velocity", "method": {"name": "r²SCAN", "program": "The DFT code and BoltzTraP2 26.3.1", "known_error": "In our tests on 28 metals, its plasma frequencies missed the measured ones by 13% in the median and were mostly too high, most of all in the magnets Fe and FeSn, at 1.7 and 2.6 times the measured."}, "notes": ["BoltzTraP2 interpolated the bands from 4730 irreducible k-points. The sums over the Fermi surface are at 300 K, without spin–orbit coupling. The plasma frequency is Drude's, unscreened. All electrons are taken to have one mean free path λ, which isn't calculated. Correlations that make electrons heavier are left out."], "values": {"plasma_frequency_eV": 5.97, "rms_fermi_velocity_1e5_m_per_s": 7.61, "resistivity_times_mean_free_path_1e-16_ohm_m2": 10.9, "lowest_plasma_frequency_eV": 5.36, "highest_plasma_frequency_eV": 6.25, "resistivity_times_mean_free_path_along_best_axis_1e-16_ohm_m2": 10.3, "resistivity_times_mean_free_path_along_worst_axis_1e-16_ohm_m2": 12.3}, "structure": {"cell": {"a": 8.971, "b": 3.889, "c": 5.812, "beta": 108.41}, "sites": [["Pd", "4i", 0.3333, 0, 0.1693], ["Pd", "4i", 0.3366, 0, 0.6656], ["Ag", "2a", 0, 0, 0], ["Sn", "2c", 0, 0, 0.5]], "relaxed_in": "r²SCAN", "starting_structure": "a calculated one from the Alexandria database"}, "ground_state": {"method": "r²SCAN", "program": "dft", "energy_above_hull_meV_per_atom": 54, "magnetic_order": "none"}, "notes_on_the_results": {"notes": ["The plasma frequency is 6.25 eV at 2° from a, 6.24 along b and 5.36 at 2° from the normal to the ab plane, with a root mean square of 5.97. On their own k-mesh, these sums have 0.38 states per eV and atom at the Fermi level.", "The resistivity times λ is 10.3 × 10⁻¹⁶ Ω m² along b, 10.4 along a and 12.3 normal to the ab plane, with a harmonic mean of 10.9."]}, "run_times": {"this_property": ["r²SCAN single point with band energies (6 atoms, 480 k-points, bands at 216 k-points): 26 s on 4 vCPUs (AMD EPYC).", "r²SCAN single point with band energies, 9 runs (6 atoms, 480 k-points): from 10 s (bands at 320 k-points) to 18 s (bands at 1,576 k-points) on 16 vCPUs (AMD EPYC), summing to 2.0 min.", "BoltzTraP2, band interpolation and Boltzmann transport, 3 runs (6 atoms, 3 bands): from 12 s (580 irreducible k-points) to 24 s (1,690 irreducible k-points) on 4 vCPUs (AMD EPYC), summing to 49 s.", "BoltzTraP2, band interpolation and Boltzmann transport (6 atoms, 3 bands, 4,730 irreducible k-points): 72 s on 32 vCPUs (AMD EPYC).", "Together these used 76 vCPU-minutes."]}}